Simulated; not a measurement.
{"material": "amorphous Ga₀.₈Mg₀.₂O₁.₄ on GaN", "family": "amorphous insulators on GaN and silicon carbide", "design": {"channel": "GaN", "host": "Ga", "guest": "Mg", "share": 0.2, "nitrogen": 0}, "what": "one periodic stack of amorphous Ga₀.₈Mg₀.₂O₁.₄ and GaN(0001), with two interfaces", "formula": "Ga164Mg11H18N120O86", "method": "Quenched from the melt with the learned potential PET-MAD, and partly relaxed in r²SCAN with the channel's inner planes held. The barriers use this stack's line-up, HSE06 edges for the channel, and dielectric-dependent PBE0 edges for the vibrating glass. The channel is two mirrored halves, whose backs are capped with hydrogen and face each other across a gap.", "check_against_measurements": {"summary": "Barriers for holes were compared with 18 photoemission values from three groups, mostly of simple oxides on GaN. A change of insulator within one group's values was 0.63 eV off, against 1.03 eV for predicting no change, but among the metal oxides alone it was hardly better than predicting no change. Barriers for electrons failed the same check (1.6 eV off, no better than no change), and oxynitrides, the interface's own dipole and the other properties are unchecked.", "properties": {"barrier for holes": {"bar": "missed, with an error in a change of 0.63 eV, where 0.5 was allowed and predicting no change gives 1.03", "least_change_taken_as_resolved": "0.65 eV"}}, "failed": {"barrier for electrons": "an error in a change of 1.63 eV, against a bar of 0.50 and 1.60 for predicting no change"}}, "known_limit": "Against 12 measured cases on GaN and SiC, ten of this method's conduction edges were within about 0.8 eV, as often high as low. MgO's was about 3 eV too low, and that of an oxide of Al and Ti 1.5 eV too high. So a change in the barrier for electrons between insulators was no better than predicting none.", "caveats": ["By our own rule, a cell is partly crystallised if its cations' strongest Bragg peak is over half a perfect crystal's. Glassy ones have 0.15 to 0.4 of it, and some lie between.", "The hybrid's gaps of these glasses can miss those of real films by about 2 eV either way. Silica's is 9.9 eV against a measured 8.9 (Afanas'ev and Stesmans, 2000), and MgO's barriers on GaN are 2.3 eV for holes and 0.1 for electrons, against a measured 1.2 and 2.8 (Supardan and colleagues, 2019)."], "against_photoemission": "This very pair wasn't compared. In the check's Ga₂O₃ on GaN, the insulator's conduction edge over the channel's valence edge is 0.38 eV below one group's measured value, and the barrier for holes is within 0.1 eV of one group's measured value. This design may miss by another amount.", "quench_ps": 13.8, "partly_crystallised": false, "strongest_bragg_peak_of_the_cations": 0.446, "barriers_ev": {"electrons": 0.249, "holes": 1.499}, "r2scan_gap_at_one_k_point_ev": 2.417, "largest_force_left_ev_angstrom": 0.05, "structure_from_learned_potential": {"lattice_angstrom": [[9.567, 5.524, 0.0], [-9.567, 5.524, 0.0], [0.0, 0.0, 46.814]], "sites_fractional": [["Ga", 0.0034, 0.4962, 0.5985], ["Ga", 0.1644, 0.8244, 0.5983], ["Ga", 0.9975, 0.9915, 0.5992], ["Ga", 0.1612, 0.3252, 0.6007], ["Ga", 0.3353, 0.6609, 0.5972], ["Ga", 0.3306, 0.1591, 0.6006], ["Ga", 0.4979, 0.4896, 0.5981], ["Ga", 0.6662, 0.8282, 0.598], ["Ga", 0.4997, 0.0011, 0.6014], ["Ga", 0.6714, 0.327, 0.5982], ["Ga", 0.8323, 0.6596, 0.5984], ["Ga", 0.8296, 0.1559, 0.5984], ["N", 0.1689, 0.6611, 0.5847], ["N", 0.3303, 0.9943, 0.5862], ["N", 0.1652, 0.1605, 0.5864], ["N", 0.3301, 0.4901, 0.5855], ["N", 0.5003, 0.8334, 0.5862], ["N", 0.4999, 0.3239, 0.5864], ["N", 0.664, 0.659, 0.5854], ["N", 0.8333, 0.992, 0.5848], ["N", 0.6659, 0.1591, 0.5847], ["N", 0.8362, 0.4956, 0.5848], ["N", 0.9993, 0.8275, 0.5851], ["N", 0.9965, 0.3259, 0.586], ["Ga", 0.1667, 0.6661, 0.5433], ["Ga", 0.3334, 0.9997, 0.5444], ["Ga", 0.1666, 0.166, 0.5445], ["Ga", 0.3324, 0.498, 0.5438], ["Ga", 0.5003, 0.8346, 0.5441], ["Ga", 0.4998, 0.3315, 0.5441], ["Ga", 0.6666, 0.6658, 0.5437], ["Ga", 0.8337, 0.9992, 0.5435], ["Ga", 0.6663, 0.1652, 0.5437], ["Ga", 0.8339, 0.4996, 0.5436], ["Ga", 0.0, 0.8329, 0.5437], ["Ga", 0.9997, 0.3323, 0.5441], ["N", 0.0, 0.5, 0.5302], ["N", 0.1667, 0.8333, 0.5302], ["N", 0.0, 0.0, 0.5302], ["N", 0.1667, 0.3333, 0.5302], ["N", 0.3333, 0.6667, 0.5302], ["N", 0.3333, 0.1667, 0.5302], ["N", 0.5, 0.5, 0.5302], ["N", 0.6667, 0.8333, 0.5302], ["N", 0.5, 0.0, 0.5302], ["N", 0.6667, 0.3333, 0.5302], ["N", 0.8333, 0.6667, 0.5302], ["N", 0.8333, 0.1667, 0.5302], ["Ga", 0.0, 0.5, 0.4884], ["Ga", 0.1667, 0.8333, 0.4884], ["Ga", 0.0, 0.0, 0.4884], ["Ga", 0.1667, 0.3333, 0.4884], ["Ga", 0.3333, 0.6667, 0.4884], ["Ga", 0.3333, 0.1667, 0.4884], ["Ga", 0.5, 0.5, 0.4884], ["Ga", 0.6667, 0.8333, 0.4884], ["Ga", 0.5, 0.0, 0.4884], ["Ga", 0.6667, 0.3333, 0.4884], ["Ga", 0.8333, 0.6667, 0.4884], ["Ga", 0.8333, 0.1667, 0.4884], ["N", 0.1667, 0.6667, 0.4747], ["N", 0.3333, 1.0, 0.4747], ["N", 0.1667, 0.1667, 0.4747], ["N", 0.3333, 0.5, 0.4747], ["N", 0.5, 0.8333, 0.4747], ["N", 0.5, 0.3333, 0.4747], ["N", 0.6667, 0.6667, 0.4747], ["N", 0.8333, 1.0, 0.4747], ["N", 0.6667, 0.1667, 0.4747], ["N", 0.8333, 0.5, 0.4747], ["N", 0.0, 0.8333, 0.4747], ["N", 1.0, 0.3333, 0.4747], ["Ga", 0.1667, 0.6667, 0.4329], ["Ga", 0.3333, 1.0, 0.4329], ["Ga", 0.1667, 0.1667, 0.4329], ["Ga", 0.3333, 0.5, 0.4329], ["Ga", 0.5, 0.8333, 0.4329], ["Ga", 0.5, 0.3333, 0.4329], ["Ga", 0.6667, 0.6667, 0.4329], ["Ga", 0.8333, 1.0, 0.4329], ["Ga", 0.6667, 0.1667, 0.4329], ["Ga", 0.8333, 0.5, 0.4329], ["Ga", 0.0, 0.8333, 0.4329], ["Ga", 1.0, 0.3333, 0.4329], ["N", 0.0, 0.5, 0.4192], ["N", 0.1667, 0.8333, 0.4192], ["N", 0.0, 0.0, 0.4192], ["N", 0.1667, 0.3333, 0.4192], ["N", 0.3333, 0.6667, 0.4192], ["N", 0.3333, 0.1667, 0.4192], ["N", 0.5, 0.5, 0.4192], ["N", 0.6667, 0.8333, 0.4192], ["N", 0.5, 0.0, 0.4192], ["N", 0.6667, 0.3333, 0.4192], ["N", 0.8333, 0.6667, 0.4192], ["N", 0.8333, 0.1667, 0.4192], ["Ga", 0.0, 0.5, 0.3774], ["Ga", 0.1667, 0.8333, 0.3774], ["Ga", 0.0, 0.0, 0.3774], ["Ga", 0.1667, 0.3333, 0.3774], ["Ga", 0.3333, 0.6667, 0.3774], ["Ga", 0.3333, 0.1667, 0.3774], ["Ga", 0.5, 0.5, 0.3774], ["Ga", 0.6667, 0.8333, 0.3774], ["Ga", 0.5, 0.0, 0.3774], ["Ga", 0.6667, 0.3333, 0.3774], ["Ga", 0.8333, 0.6667, 0.3774], ["Ga", 0.8333, 0.1667, 0.3774], ["N", 0.1667, 0.6667, 0.3638], ["N", 0.3333, 1.0, 0.3638], ["N", 0.1667, 0.1667, 0.3638], ["N", 0.3333, 0.5, 0.3638], ["N", 0.5, 0.8333, 0.3638], ["N", 0.5, 0.3333, 0.3638], ["N", 0.6667, 0.6667, 0.3638], ["N", 0.8333, 1.0, 0.3638], ["N", 0.6667, 0.1667, 0.3638], ["N", 0.8333, 0.5, 0.3638], ["N", 0.0, 0.8333, 0.3638], ["N", 1.0, 0.3333, 0.3638], ["H", 0.3333, 1.0, 0.342], ["H", 0.1667, 0.1667, 0.342], ["H", 0.3333, 0.5, 0.342], ["H", 0.5, 0.8333, 0.342], ["H", 0.6667, 0.6667, 0.342], ["H", 0.6667, 0.1667, 0.342], ["H", 0.8333, 0.5, 0.342], ["H", 0.0, 0.8333, 0.342], ["H", 1.0, 0.3333, 0.342], ["Ga", 0.0039, 0.5038, 0.9999], ["Ga", 0.1673, 0.8342, 0.9993], ["Ga", 0.0008, 0.0022, 0.0011], ["Ga", 0.1661, 0.3336, 0.0009], ["Ga", 0.334, 0.667, 0.0018], ["Ga", 0.3298, 0.1639, 1.0], ["Ga", 0.4992, 0.5024, 0.0], ["Ga", 0.6675, 0.8323, 0.9993], ["Ga", 0.5013, 0.9982, 0.0026], ["Ga", 0.6655, 0.3306, 0.0002], ["Ga", 0.8284, 0.6643, 0.9981], ["Ga", 0.8314, 0.1662, 0.9985], ["N", 0.1687, 0.6702, 0.0143], ["N", 0.3328, 0.0002, 0.0139], ["N", 0.1687, 0.1685, 0.0147], ["N", 0.3328, 0.4998, 0.0145], ["N", 0.5023, 0.8317, 0.0145], ["N", 0.4978, 0.3328, 0.0128], ["N", 0.6657, 0.6668, 0.0138], ["N", 0.8309, 0.9997, 0.0136], ["N", 0.667, 0.1667, 0.0144], ["N", 0.8328, 0.4996, 0.0131], ["N", 0.9981, 0.8306, 0.0124], ["N", 0.9983, 0.3332, 0.013], ["Ga", 0.1668, 0.6673, 0.0556], ["Ga", 0.3328, 1.0, 0.0555], ["Ga", 0.1673, 0.1671, 0.0558], ["Ga", 0.3335, 0.4998, 0.0558], ["Ga", 0.5009, 0.8329, 0.0559], ["Ga", 0.4997, 0.3332, 0.055], ["Ga", 0.667, 0.667, 0.0552], ["Ga", 0.8326, 0.0001, 0.0551], ["Ga", 0.6676, 0.1673, 0.0556], ["Ga", 0.8334, 0.5003, 0.0548], ["Ga", 0.9995, 0.8324, 0.0547], ["Ga", 0.9993, 0.3331, 0.055], ["N", 0.0, 0.5, 0.0692], ["N", 0.1667, 0.8333, 0.0692], ["N", 0.0, 0.0, 0.0692], ["N", 0.1667, 0.3333, 0.0692], ["N", 0.3333, 0.6667, 0.0692], ["N", 0.3333, 0.1667, 0.0692], ["N", 0.5, 0.5, 0.0692], ["N", 0.6667, 0.8333, 0.0692], ["N", 0.5, 0.0, 0.0692], ["N", 0.6667, 0.3333, 0.0692], ["N", 0.8333, 0.6667, 0.0692], ["N", 0.8333, 0.1667, 0.0692], ["Ga", 0.0, 0.5, 0.111], ["Ga", 0.1667, 0.8333, 0.111], ["Ga", 0.0, 0.0, 0.111], ["Ga", 0.1667, 0.3333, 0.111], ["Ga", 0.3333, 0.6667, 0.111], ["Ga", 0.3333, 0.1667, 0.111], ["Ga", 0.5, 0.5, 0.111], ["Ga", 0.6667, 0.8333, 0.111], ["Ga", 0.5, 0.0, 0.111], ["Ga", 0.6667, 0.3333, 0.111], ["Ga", 0.8333, 0.6667, 0.111], ["Ga", 0.8333, 0.1667, 0.111], ["N", 0.1667, 0.6667, 0.1246], ["N", 0.3333, 1.0, 0.1246], ["N", 0.1667, 0.1667, 0.1246], ["N", 0.3333, 0.5, 0.1246], ["N", 0.5, 0.8333, 0.1246], ["N", 0.5, 0.3333, 0.1246], ["N", 0.6667, 0.6667, 0.1246], ["N", 0.8333, 1.0, 0.1246], ["N", 0.6667, 0.1667, 0.1246], ["N", 0.8333, 0.5, 0.1246], ["N", 0.0, 0.8333, 0.1246], ["N", 1.0, 0.3333, 0.1246], ["Ga", 0.1667, 0.6667, 0.1664], ["Ga", 0.3333, 1.0, 0.1664], ["Ga", 0.1667, 0.1667, 0.1664], ["Ga", 0.3333, 0.5, 0.1664], ["Ga", 0.5, 0.8333, 0.1664], ["Ga", 0.5, 0.3333, 0.1664], ["Ga", 0.6667, 0.6667, 0.1664], ["Ga", 0.8333, 1.0, 0.1664], ["Ga", 0.6667, 0.1667, 0.1664], ["Ga", 0.8333, 0.5, 0.1664], ["Ga", 0.0, 0.8333, 0.1664], ["Ga", 1.0, 0.3333, 0.1664], ["N", 0.0, 0.5, 0.1801], ["N", 0.1667, 0.8333, 0.1801], ["N", 0.0, 0.0, 0.1801], ["N", 0.1667, 0.3333, 0.1801], ["N", 0.3333, 0.6667, 0.1801], ["N", 0.3333, 0.1667, 0.1801], ["N", 0.5, 0.5, 0.1801], ["N", 0.6667, 0.8333, 0.1801], ["N", 0.5, 0.0, 0.1801], ["N", 0.6667, 0.3333, 0.1801], ["N", 0.8333, 0.6667, 0.1801], ["N", 0.8333, 0.1667, 0.1801], ["Ga", 0.0, 0.5, 0.2219], ["Ga", 0.1667, 0.8333, 0.2219], ["Ga", 0.0, 0.0, 0.2219], ["Ga", 0.1667, 0.3333, 0.2219], ["Ga", 0.3333, 0.6667, 0.2219], ["Ga", 0.3333, 0.1667, 0.2219], ["Ga", 0.5, 0.5, 0.2219], ["Ga", 0.6667, 0.8333, 0.2219], ["Ga", 0.5, 0.0, 0.2219], ["Ga", 0.6667, 0.3333, 0.2219], ["Ga", 0.8333, 0.6667, 0.2219], ["Ga", 0.8333, 0.1667, 0.2219], ["N", 0.1667, 0.6667, 0.2356], ["N", 0.3333, 1.0, 0.2356], ["N", 0.1667, 0.1667, 0.2356], ["N", 0.3333, 0.5, 0.2356], ["N", 0.5, 0.8333, 0.2356], ["N", 0.5, 0.3333, 0.2356], ["N", 0.6667, 0.6667, 0.2356], ["N", 0.8333, 1.0, 0.2356], ["N", 0.6667, 0.1667, 0.2356], ["N", 0.8333, 0.5, 0.2356], ["N", 0.0, 0.8333, 0.2356], ["N", 1.0, 0.3333, 0.2356], ["H", 0.3333, 1.0, 0.2574], ["H", 0.1667, 0.1667, 0.2574], ["H", 0.3333, 0.5, 0.2574], ["H", 0.5, 0.8333, 0.2574], ["H", 0.6667, 0.6667, 0.2574], ["H", 0.6667, 0.1667, 0.2574], ["H", 0.8333, 0.5, 0.2574], ["H", 0.0, 0.8333, 0.2574], ["H", 1.0, 0.3333, 0.2574], ["Ga", 0.6751, 0.7224, 0.7092], ["Ga", 0.9979, 0.4645, 0.9027], ["O", 0.3558, 0.5086, 0.8709], ["O", 0.996, 0.6354, 0.9116], ["Ga", 0.328, 0.1324, 0.8612], ["Ga", 0.6767, 0.1539, 0.6586], ["O", 0.307, 0.8037, 0.6816], ["O", 0.3574, 0.9924, 0.8679], ["O", 0.0407, 0.9573, 0.7352], ["Ga", 0.6327, 0.6302, 0.8105], ["O", 0.0241, 0.0995, 0.9141], ["Mg", 0.9357, 0.0258, 0.7157], ["O", 0.1659, 0.5055, 0.6876], ["O", 0.2272, 0.2358, 0.7778], ["O", 0.1286, 0.9536, 0.6804], ["O", 0.1719, 0.1573, 0.8598], ["Ga", 0.8899, 0.6969, 0.8898], ["Ga", 0.4002, 0.3654, 0.7668], ["Mg", 0.3201, 0.465, 0.7036], ["O", 0.4899, 0.4866, 0.6382], ["O", 0.9791, 0.9683, 0.6392], ["O", 0.4959, 0.2865, 0.7464], ["O", 0.7723, 0.7588, 0.9059], ["Ga", 0.0061, 0.0354, 0.8783], ["Ga", 0.522, 0.2865, 0.8157], ["O", 0.6601, 0.8122, 0.6378], ["Ga", 0.3552, 0.683, 0.8879], ["Ga", 0.3598, 0.9973, 0.9427], ["O", 0.9857, 0.1425, 0.6813], ["O", 0.8116, 0.1533, 0.9594], ["O", 0.5021, 0.8415, 0.8678], ["O", 0.8498, 0.648, 0.6371], ["O", 0.6652, 0.824, 0.9586], ["Ga", 0.1737, 0.1939, 0.8177], ["Ga", 0.1739, 0.92, 0.7212], ["Mg", 0.3274, 0.9692, 0.8054], ["Mg", 0.0001, 0.364, 0.7999], ["O", 0.4925, 0.5064, 0.9601], ["O", 0.0289, 0.0108, 0.8073], ["Mg", 0.6786, 0.8323, 0.8775], ["O", 0.3184, 0.1466, 0.9588], ["Ga", 0.1989, 0.6535, 0.6585], ["Ga", 0.3249, 0.5, 0.9406], ["Mg", 0.3153, 0.9755, 0.6623], ["Ga", 0.0199, 0.3238, 0.6669], ["O", 0.9764, 0.8583, 0.8661], ["O", 0.5063, 0.6253, 0.6898], ["O", 0.3657, 0.0216, 0.7109], ["O", 0.6655, 0.1685, 0.87], ["Ga", 0.1751, 0.4316, 0.8565], ["O", 0.01, 0.0355, 0.9636], ["O", 0.1587, 0.8061, 0.638], ["Ga", 0.654, 0.6463, 0.9365], ["Ga", 0.9816, 0.8471, 0.826], ["O", 0.6296, 0.0004, 0.6841], ["O", 0.8096, 0.3503, 0.9147], ["Ga", 0.63, 0.394, 0.7199], ["Mg", 0.8464, 0.0092, 0.9397], ["O", 0.824, 0.6734, 0.8122], ["O", 0.3587, 0.8046, 0.812], ["O", 0.4778, 0.6654, 0.9172], ["Ga", 0.4643, 0.6748, 0.7544], ["O", 0.1379, 0.8337, 0.8212], ["O", 0.7046, 0.3486, 0.8233], ["O", 0.5009, 0.9844, 0.9633], ["O", 0.5499, 0.01, 0.7412], ["O", 0.1274, 0.2916, 0.6394], ["Ga", 0.5102, 0.8347, 0.9402], ["Ga", 0.8537, 0.4772, 0.6565], ["O", 0.3216, 0.3337, 0.9193], ["O", 0.8274, 0.2872, 0.7759], ["O", 0.1975, 0.8456, 0.9592], ["O", 0.4845, 0.3138, 0.8642], ["Ga", 0.9035, 0.6088, 0.7195], ["O", 0.3491, 0.8262, 0.9178], ["O", 0.0181, 0.5409, 0.8151], ["Ga", 0.1399, 0.1376, 0.663], ["O", 0.1547, 0.3527, 0.8214], ["O", 0.6558, 0.9778, 0.7961], ["O", 0.1854, 0.342, 0.9616], ["O", 0.6315, 0.7424, 0.8389], ["O", 0.8517, 0.1161, 0.738], ["Mg", 0.1255, 0.0349, 0.7706], ["O", 0.8076, 0.4157, 0.7268], ["Ga", 0.8859, 0.3041, 0.7396], ["O", 0.7916, 0.6366, 0.9594], ["O", 0.5009, 0.138, 0.919], ["Mg", 0.6753, 0.352, 0.8821], ["Ga", 0.1824, 0.6977, 0.8281], ["Ga", 0.5044, 0.6557, 0.6519], ["Ga", 0.529, 0.8175, 0.82], ["Ga", 0.6823, 0.176, 0.9373], ["O", 0.344, 0.6504, 0.637], ["O", 0.7987, 0.1097, 0.637], ["O", 0.2858, 0.2917, 0.6853], ["O", 0.3563, 0.7203, 0.732], ["O", 0.5233, 0.1365, 0.7933], ["O", 0.951, 0.6313, 0.6815], ["O", 0.073, 0.4376, 0.7443], ["O", 0.4978, 0.0485, 0.6392], ["Ga", 0.4613, 0.9107, 0.7063], ["Ga", 0.9964, 0.801, 0.6575], ["O", 0.5243, 0.4413, 0.7987], ["O", 0.7103, 0.3281, 0.6363], ["O", 0.6435, 0.8095, 0.7405], ["O", 0.1879, 0.5422, 0.9163], ["O", 0.202, 0.6167, 0.861], ["Ga", 0.1676, 0.602, 0.7248], ["Ga", 0.8051, 0.9705, 0.6596], ["O", 0.3318, 0.1547, 0.8206], ["O", 0.0312, 0.5079, 0.6387], ["O", 0.0038, 0.3421, 0.8762], ["O", 0.0182, 0.5404, 0.9615], ["Ga", 0.6908, 0.9876, 0.7568], ["Ga", 0.8346, 0.1815, 0.8627], ["Ga", 0.4381, 0.3301, 0.6628], ["O", 0.8237, 0.5418, 0.8658], ["O", 0.6593, 0.32, 0.9606], ["Ga", 0.8524, 0.5266, 0.8273], ["O", 0.0877, 0.7178, 0.7305], ["O", 0.4083, 0.4952, 0.7418], ["O", 0.3362, 0.6659, 0.9621], ["O", 0.3148, 0.1614, 0.6413], ["Ga", 0.4426, 0.4239, 0.8885], ["O", 0.6415, 0.9923, 0.9163], ["O", 0.5868, 0.3499, 0.6829], ["Ga", 0.7064, 0.1751, 0.8037], ["Ga", 0.1779, 0.6813, 0.941], ["Mg", 0.4911, 0.3213, 0.9405], ["O", 0.7281, 0.5976, 0.7235], ["Ga", 0.5153, 0.0071, 0.8861], ["O", 0.8531, 0.3156, 0.6767], ["Ga", 0.4479, 0.0955, 0.7514], ["Mg", 0.8368, 0.4984, 0.9441], ["O", 0.6043, 0.4736, 0.9108], ["O", 0.8385, 0.0199, 0.869], ["Ga", 0.1608, 0.1793, 0.9422], ["O", 0.2695, 0.9828, 0.7645], ["O", 0.8165, 0.8629, 0.6893], ["O", 0.5125, 0.6801, 0.7914], ["O", 0.8613, 0.2158, 0.8251]]}, "structure_after_r2scan": {"lattice_angstrom": [[9.567, 5.524, 0.0], [-9.567, 5.524, 0.0], [0.0, 0.0, 46.814]], "sites_fractional": [["Ga", 0.001, 0.4987, 0.5983], ["Ga", 0.1649, 0.8288, 0.5982], ["Ga", 0.9977, 0.9934, 0.5979], ["Ga", 0.1613, 0.326, 0.5996], ["Ga", 0.3346, 0.6651, 0.5973], ["Ga", 0.3319, 0.1639, 0.6006], ["Ga", 0.4978, 0.4946, 0.5985], ["Ga", 0.6661, 0.8312, 0.598], ["Ga", 0.4986, 0.0027, 0.6014], ["Ga", 0.6701, 0.3293, 0.5986], ["Ga", 0.8318, 0.6616, 0.5984], ["Ga", 0.8293, 0.1592, 0.5985], ["N", 0.1679, 0.664, 0.5848], ["N", 0.3312, 0.9985, 0.586], ["N", 0.1658, 0.1618, 0.5857], ["N", 0.3299, 0.494, 0.5856], ["N", 0.5004, 0.8358, 0.5859], ["N", 0.5003, 0.3289, 0.5865], ["N", 0.664, 0.6623, 0.5854], ["N", 0.8329, 0.9956, 0.5847], ["N", 0.6652, 0.1618, 0.5849], ["N", 0.8341, 0.4967, 0.5847], ["N", 0.9985, 0.8284, 0.5846], ["N", 0.996, 0.3288, 0.5857], ["Ga", 0.1666, 0.6665, 0.5434], ["Ga", 0.3336, 0.0003, 0.5444], ["Ga", 0.1671, 0.1661, 0.5441], ["Ga", 0.3325, 0.4988, 0.5438], ["Ga", 0.5004, 0.835, 0.5441], ["Ga", 0.4999, 0.3323, 0.5443], ["Ga", 0.6666, 0.6662, 0.5438], ["Ga", 0.8334, 0.9997, 0.5434], ["Ga", 0.6662, 0.1657, 0.5439], ["Ga", 0.8335, 0.4996, 0.5436], ["Ga", 1.0, 0.8328, 0.5435], ["Ga", 0.9994, 0.3327, 0.544], ["N", 0.0, 0.5, 0.5302], ["N", 0.1667, 0.8333, 0.5302], ["N", 0.0, 0.0, 0.5302], ["N", 0.1667, 0.3333, 0.5302], ["N", 0.3333, 0.6667, 0.5302], ["N", 0.3333, 0.1667, 0.5302], ["N", 0.5, 0.5, 0.5302], ["N", 0.6667, 0.8333, 0.5302], ["N", 0.5, 0.0, 0.5302], ["N", 0.6667, 0.3333, 0.5302], ["N", 0.8333, 0.6667, 0.5302], ["N", 0.8333, 0.1667, 0.5302], ["Ga", 0.0, 0.5, 0.4884], ["Ga", 0.1667, 0.8333, 0.4884], ["Ga", 0.0, 0.0, 0.4884], ["Ga", 0.1667, 0.3333, 0.4884], ["Ga", 0.3333, 0.6667, 0.4884], ["Ga", 0.3333, 0.1667, 0.4884], ["Ga", 0.5, 0.5, 0.4884], ["Ga", 0.6667, 0.8333, 0.4884], ["Ga", 0.5, 0.0, 0.4884], ["Ga", 0.6667, 0.3333, 0.4884], ["Ga", 0.8333, 0.6667, 0.4884], ["Ga", 0.8333, 0.1667, 0.4884], ["N", 0.1667, 0.6667, 0.4747], ["N", 0.3333, 1.0, 0.4747], ["N", 0.1667, 0.1667, 0.4747], ["N", 0.3333, 0.5, 0.4747], ["N", 0.5, 0.8333, 0.4747], ["N", 0.5, 0.3333, 0.4747], ["N", 0.6667, 0.6667, 0.4747], ["N", 0.8333, 1.0, 0.4747], ["N", 0.6667, 0.1667, 0.4747], ["N", 0.8333, 0.5, 0.4747], ["N", 0.0, 0.8333, 0.4747], ["N", 1.0, 0.3333, 0.4747], ["Ga", 0.1667, 0.6667, 0.4329], ["Ga", 0.3333, 1.0, 0.4329], ["Ga", 0.1667, 0.1667, 0.4329], ["Ga", 0.3333, 0.5, 0.4329], ["Ga", 0.5, 0.8333, 0.4329], ["Ga", 0.5, 0.3333, 0.4329], ["Ga", 0.6667, 0.6667, 0.4329], ["Ga", 0.8333, 1.0, 0.4329], ["Ga", 0.6667, 0.1667, 0.4329], ["Ga", 0.8333, 0.5, 0.4329], ["Ga", 0.0, 0.8333, 0.4329], ["Ga", 1.0, 0.3333, 0.4329], ["N", 0.0, 0.5, 0.4192], ["N", 0.1667, 0.8333, 0.4192], ["N", 0.0, 0.0, 0.4192], ["N", 0.1667, 0.3333, 0.4192], ["N", 0.3333, 0.6667, 0.4192], ["N", 0.3333, 0.1667, 0.4192], ["N", 0.5, 0.5, 0.4192], ["N", 0.6667, 0.8333, 0.4192], ["N", 0.5, 0.0, 0.4192], ["N", 0.6667, 0.3333, 0.4192], ["N", 0.8333, 0.6667, 0.4192], ["N", 0.8333, 0.1667, 0.4192], ["Ga", 0.0, 0.5, 0.3774], ["Ga", 0.1667, 0.8333, 0.3774], ["Ga", 0.0, 0.0, 0.3774], ["Ga", 0.1667, 0.3333, 0.3774], ["Ga", 0.3333, 0.6667, 0.3774], ["Ga", 0.3333, 0.1667, 0.3774], ["Ga", 0.5, 0.5, 0.3774], ["Ga", 0.6667, 0.8333, 0.3774], ["Ga", 0.5, 0.0, 0.3774], ["Ga", 0.6667, 0.3333, 0.3774], ["Ga", 0.8333, 0.6667, 0.3774], ["Ga", 0.8333, 0.1667, 0.3774], ["N", 0.1667, 0.6667, 0.3638], ["N", 0.3333, 1.0, 0.3638], ["N", 0.1667, 0.1667, 0.3638], ["N", 0.3333, 0.5, 0.3638], ["N", 0.5, 0.8333, 0.3638], ["N", 0.5, 0.3333, 0.3638], ["N", 0.6667, 0.6667, 0.3638], ["N", 0.8333, 1.0, 0.3638], ["N", 0.6667, 0.1667, 0.3638], ["N", 0.8333, 0.5, 0.3638], ["N", 0.0, 0.8333, 0.3638], ["N", 1.0, 0.3333, 0.3638], ["H", 0.3333, 1.0, 0.342], ["H", 0.1667, 0.1667, 0.342], ["H", 0.3333, 0.5, 0.342], ["H", 0.5, 0.8333, 0.342], ["H", 0.6667, 0.6667, 0.342], ["H", 0.6667, 0.1667, 0.342], ["H", 0.8333, 0.5, 0.342], ["H", 0.0, 0.8333, 0.342], ["H", 1.0, 0.3333, 0.342], ["Ga", 0.0051, 0.5078, 1.0], ["Ga", 0.169, 0.8383, 0.9999], ["Ga", 0.0024, 0.0062, 0.0011], ["Ga", 0.1681, 0.3375, 0.0012], ["Ga", 0.3353, 0.6703, 0.0027], ["Ga", 0.3314, 0.1678, 0.0002], ["Ga", 0.5009, 0.5066, 0.0004], ["Ga", 0.6695, 0.8367, 1.0], ["Ga", 0.503, 0.0022, 0.0032], ["Ga", 0.6675, 0.3349, 0.0004], ["Ga", 0.8299, 0.669, 0.9986], ["Ga", 0.8336, 0.1709, 0.9992], ["N", 0.1698, 0.6736, 0.0146], ["N", 0.3346, 0.0043, 0.0142], ["N", 0.1704, 0.1721, 0.0148], ["N", 0.3346, 0.5032, 0.0148], ["N", 0.504, 0.8355, 0.0148], ["N", 0.4994, 0.3365, 0.0128], ["N", 0.6673, 0.6707, 0.0141], ["N", 0.833, 0.0037, 0.0139], ["N", 0.6687, 0.1708, 0.0146], ["N", 0.8345, 0.5039, 0.0132], ["N", 0.9999, 0.8348, 0.0126], ["N", 0.0008, 0.3379, 0.0132], ["Ga", 0.1667, 0.6675, 0.0558], ["Ga", 0.3329, 0.0005, 0.0557], ["Ga", 0.1674, 0.1675, 0.0558], ["Ga", 0.3336, 0.5, 0.0559], ["Ga", 0.5012, 0.8333, 0.056], ["Ga", 0.4998, 0.3336, 0.055], ["Ga", 0.6671, 0.6674, 0.0554], ["Ga", 0.8328, 0.0005, 0.0553], ["Ga", 0.6679, 0.1678, 0.0558], ["Ga", 0.8336, 0.5009, 0.0549], ["Ga", 0.9996, 0.8329, 0.0548], ["Ga", 0.9997, 0.3338, 0.0551], ["N", 0.0, 0.5, 0.0692], ["N", 0.1667, 0.8333, 0.0692], ["N", 0.0, 0.0, 0.0692], ["N", 0.1667, 0.3333, 0.0692], ["N", 0.3333, 0.6667, 0.0692], ["N", 0.3333, 0.1667, 0.0692], ["N", 0.5, 0.5, 0.0692], ["N", 0.6667, 0.8333, 0.0692], ["N", 0.5, 0.0, 0.0692], ["N", 0.6667, 0.3333, 0.0692], ["N", 0.8333, 0.6667, 0.0692], ["N", 0.8333, 0.1667, 0.0692], ["Ga", 0.0, 0.5, 0.111], ["Ga", 0.1667, 0.8333, 0.111], ["Ga", 0.0, 0.0, 0.111], ["Ga", 0.1667, 0.3333, 0.111], ["Ga", 0.3333, 0.6667, 0.111], ["Ga", 0.3333, 0.1667, 0.111], ["Ga", 0.5, 0.5, 0.111], ["Ga", 0.6667, 0.8333, 0.111], ["Ga", 0.5, 0.0, 0.111], ["Ga", 0.6667, 0.3333, 0.111], ["Ga", 0.8333, 0.6667, 0.111], ["Ga", 0.8333, 0.1667, 0.111], ["N", 0.1667, 0.6667, 0.1246], ["N", 0.3333, 1.0, 0.1246], ["N", 0.1667, 0.1667, 0.1246], ["N", 0.3333, 0.5, 0.1246], ["N", 0.5, 0.8333, 0.1246], ["N", 0.5, 0.3333, 0.1246], ["N", 0.6667, 0.6667, 0.1246], ["N", 0.8333, 1.0, 0.1246], ["N", 0.6667, 0.1667, 0.1246], ["N", 0.8333, 0.5, 0.1246], ["N", 0.0, 0.8333, 0.1246], ["N", 1.0, 0.3333, 0.1246], ["Ga", 0.1667, 0.6667, 0.1664], ["Ga", 0.3333, 1.0, 0.1664], ["Ga", 0.1667, 0.1667, 0.1664], ["Ga", 0.3333, 0.5, 0.1664], ["Ga", 0.5, 0.8333, 0.1664], ["Ga", 0.5, 0.3333, 0.1664], ["Ga", 0.6667, 0.6667, 0.1664], ["Ga", 0.8333, 1.0, 0.1664], ["Ga", 0.6667, 0.1667, 0.1664], ["Ga", 0.8333, 0.5, 0.1664], ["Ga", 0.0, 0.8333, 0.1664], ["Ga", 1.0, 0.3333, 0.1664], ["N", 0.0, 0.5, 0.1801], ["N", 0.1667, 0.8333, 0.1801], ["N", 0.0, 0.0, 0.1801], ["N", 0.1667, 0.3333, 0.1801], ["N", 0.3333, 0.6667, 0.1801], ["N", 0.3333, 0.1667, 0.1801], ["N", 0.5, 0.5, 0.1801], ["N", 0.6667, 0.8333, 0.1801], ["N", 0.5, 0.0, 0.1801], ["N", 0.6667, 0.3333, 0.1801], ["N", 0.8333, 0.6667, 0.1801], ["N", 0.8333, 0.1667, 0.1801], ["Ga", 0.0, 0.5, 0.2219], ["Ga", 0.1667, 0.8333, 0.2219], ["Ga", 0.0, 0.0, 0.2219], ["Ga", 0.1667, 0.3333, 0.2219], ["Ga", 0.3333, 0.6667, 0.2219], ["Ga", 0.3333, 0.1667, 0.2219], ["Ga", 0.5, 0.5, 0.2219], ["Ga", 0.6667, 0.8333, 0.2219], ["Ga", 0.5, 0.0, 0.2219], ["Ga", 0.6667, 0.3333, 0.2219], ["Ga", 0.8333, 0.6667, 0.2219], ["Ga", 0.8333, 0.1667, 0.2219], ["N", 0.1667, 0.6667, 0.2356], ["N", 0.3333, 1.0, 0.2356], ["N", 0.1667, 0.1667, 0.2356], ["N", 0.3333, 0.5, 0.2356], ["N", 0.5, 0.8333, 0.2356], ["N", 0.5, 0.3333, 0.2356], ["N", 0.6667, 0.6667, 0.2356], ["N", 0.8333, 1.0, 0.2356], ["N", 0.6667, 0.1667, 0.2356], ["N", 0.8333, 0.5, 0.2356], ["N", 0.0, 0.8333, 0.2356], ["N", 1.0, 0.3333, 0.2356], ["H", 0.3333, 1.0, 0.2574], ["H", 0.1667, 0.1667, 0.2574], ["H", 0.3333, 0.5, 0.2574], ["H", 0.5, 0.8333, 0.2574], ["H", 0.6667, 0.6667, 0.2574], ["H", 0.6667, 0.1667, 0.2574], ["H", 0.8333, 0.5, 0.2574], ["H", 0.0, 0.8333, 0.2574], ["H", 1.0, 0.3333, 0.2574], ["Ga", 0.6723, 0.7486, 0.7088], ["Ga", 0.0032, 0.4812, 0.9042], ["O", 0.3673, 0.5302, 0.8718], ["O", 0.9931, 0.6473, 0.9119], ["Ga", 0.3316, 0.1518, 0.8616], ["Ga", 0.6743, 0.156, 0.6591], ["O", 0.2561, 0.7641, 0.6866], ["O", 0.3584, 0.0123, 0.8701], ["O", 0.0635, 0.0166, 0.7338], ["Ga", 0.6463, 0.6651, 0.8105], ["O", 0.0303, 0.1143, 0.9145], ["Mg", 0.9321, 0.0513, 0.7151], ["O", 0.1667, 0.4805, 0.6812], ["O", 0.2387, 0.273, 0.7793], ["O", 0.1263, 0.9666, 0.6786], ["O", 0.1792, 0.1818, 0.8606], ["Ga", 0.8946, 0.7175, 0.8902], ["Ga", 0.4097, 0.4075, 0.7686], ["Mg", 0.3114, 0.4708, 0.7041], ["O", 0.4889, 0.4985, 0.6385], ["O", 0.9742, 0.9633, 0.6373], ["O", 0.5018, 0.327, 0.7472], ["O", 0.7745, 0.7757, 0.9062], ["Ga", 0.0126, 0.0577, 0.8784], ["Ga", 0.5309, 0.3223, 0.8194], ["O", 0.6627, 0.8202, 0.6379], ["Ga", 0.3659, 0.7053, 0.8891], ["Ga", 0.3636, 0.0048, 0.9431], ["O", 0.9888, 0.1472, 0.6792], ["O", 0.8182, 0.1662, 0.9602], ["O", 0.5098, 0.8652, 0.8706], ["O", 0.8483, 0.6494, 0.6369], ["O", 0.6696, 0.8342, 0.9593], ["Ga", 0.1835, 0.2218, 0.8187], ["Ga", 0.1755, 0.9569, 0.7185], ["Mg", 0.3357, 0.9979, 0.8057], ["Mg", 0.0131, 0.3936, 0.8035], ["O", 0.4964, 0.5159, 0.9605], ["O", 0.0417, 0.0395, 0.8073], ["Mg", 0.687, 0.8591, 0.8776], ["O", 0.322, 0.1545, 0.9589], ["Ga", 0.1882, 0.6313, 0.6587], ["Ga", 0.3298, 0.5099, 0.9413], ["Mg", 0.3128, 0.9714, 0.6626], ["Ga", 0.0148, 0.3219, 0.6653], ["O", 0.9819, 0.8806, 0.8664], ["O", 0.5012, 0.644, 0.6908], ["O", 0.3592, 0.0283, 0.7057], ["O", 0.6695, 0.1905, 0.8699], ["Ga", 0.1856, 0.4565, 0.8585], ["O", 0.0127, 0.0438, 0.9637], ["O", 0.161, 0.8178, 0.6375], ["Ga", 0.6584, 0.6616, 0.9371], ["Ga", 0.9935, 0.8761, 0.8261], ["O", 0.6186, 0.0142, 0.6865], ["O", 0.8144, 0.3631, 0.9151], ["Ga", 0.6367, 0.4289, 0.7203], ["Mg", 0.8509, 0.0229, 0.9397], ["O", 0.8357, 0.7049, 0.8123], ["O", 0.3739, 0.8387, 0.8132], ["O", 0.4829, 0.6786, 0.9186], ["Ga", 0.474, 0.7145, 0.7535], ["O", 0.15, 0.8621, 0.8222], ["O", 0.7182, 0.3834, 0.822], ["O", 0.5044, 0.9927, 0.964], ["O", 0.5745, 0.0797, 0.7416], ["O", 0.1235, 0.2847, 0.6375], ["Ga", 0.52, 0.8509, 0.9406], ["Ga", 0.843, 0.4794, 0.6582], ["O", 0.3289, 0.3456, 0.9191], ["O", 0.8577, 0.3275, 0.7761], ["O", 0.2016, 0.8535, 0.9602], ["O", 0.4947, 0.3352, 0.8634], ["Ga", 0.9059, 0.6408, 0.7202], ["O", 0.3544, 0.8382, 0.9194], ["O", 0.032, 0.5719, 0.8174], ["Ga", 0.1519, 0.1526, 0.6631], ["O", 0.1655, 0.3801, 0.8233], ["O", 0.668, 0.0174, 0.7942], ["O", 0.1915, 0.3499, 0.962], ["O", 0.647, 0.7838, 0.8377], ["O", 0.867, 0.161, 0.7362], ["Mg", 0.1418, 0.0745, 0.7702], ["O", 0.8114, 0.4494, 0.7286], ["Ga", 0.9083, 0.3529, 0.7385], ["O", 0.7937, 0.6477, 0.9598], ["O", 0.5064, 0.1475, 0.9197], ["Mg", 0.6845, 0.3754, 0.8829], ["Ga", 0.1981, 0.7293, 0.8301], ["Ga", 0.504, 0.6674, 0.6524], ["Ga", 0.5475, 0.8551, 0.8169], ["Ga", 0.6906, 0.1902, 0.9379], ["O", 0.348, 0.669, 0.637], ["O", 0.7996, 0.1153, 0.6375], ["O", 0.2954, 0.3, 0.6865], ["O", 0.3733, 0.7843, 0.736], ["O", 0.5361, 0.1737, 0.7958], ["O", 0.9463, 0.6408, 0.6822], ["O", 0.0921, 0.4991, 0.737], ["O", 0.4941, 0.0422, 0.6394], ["Ga", 0.4736, 0.9518, 0.7114], ["Ga", 0.999, 0.8039, 0.6563], ["O", 0.5312, 0.4746, 0.801], ["O", 0.7012, 0.3278, 0.6371], ["O", 0.6503, 0.8528, 0.7389], ["O", 0.1921, 0.5548, 0.9171], ["O", 0.2157, 0.6424, 0.8622], ["Ga", 0.1873, 0.6752, 0.7221], ["Ga", 0.8266, 0.9778, 0.6564], ["O", 0.3392, 0.1806, 0.8214], ["O", 0.0198, 0.5093, 0.6382], ["O", 0.0109, 0.3644, 0.8767], ["O", 0.02, 0.5496, 0.9617], ["Ga", 0.7064, 0.0357, 0.7551], ["Ga", 0.8405, 0.2056, 0.8634], ["Ga", 0.4456, 0.3438, 0.663], ["O", 0.8237, 0.5656, 0.8657], ["O", 0.6637, 0.3302, 0.9609], ["Ga", 0.8649, 0.5589, 0.8276], ["O", 0.0842, 0.7659, 0.7321], ["O", 0.4067, 0.5304, 0.7428], ["O", 0.3369, 0.6707, 0.9631], ["O", 0.3235, 0.176, 0.6412], ["Ga", 0.4514, 0.4427, 0.8891], ["O", 0.6538, 0.01, 0.9174], ["O", 0.6042, 0.3894, 0.683], ["Ga", 0.7239, 0.2186, 0.8032], ["Ga", 0.1867, 0.6901, 0.943], ["Mg", 0.4951, 0.3321, 0.9409], ["O", 0.7297, 0.6301, 0.7248], ["Ga", 0.5215, 0.0299, 0.8868], ["O", 0.8505, 0.3205, 0.6771], ["Ga", 0.4687, 0.1476, 0.757], ["Mg", 0.8398, 0.5124, 0.9441], ["O", 0.6113, 0.4861, 0.9113], ["O", 0.8465, 0.0456, 0.8695], ["Ga", 0.1652, 0.1875, 0.9426], ["O", 0.2878, 0.0246, 0.765], ["O", 0.8191, 0.8821, 0.6897], ["O", 0.5298, 0.7157, 0.7899], ["O", 0.8684, 0.2432, 0.8261]]}, "definitions": "The barrier for holes is the channel's valence edge less the insulator's, and that for electrons is the insulator's conduction edge less the channel's. By our own rule, the glass's valence edge passes over one filled level for every 20 anions, which in oxides usually puts it 0.2 to 0.7 eV under the highest, and with nitrogen can put it further. Its conduction edge passes over up to as many empty levels that are spread over fewer than ten atoms.", "run_times": ["r²SCAN and HSE06 on the channel's crystal (4 atoms): 11 s on 16 vCPUs (Intel Xeon).", "melt, quench and vibrations of the glass with PET-MAD, 6 runs (120 atoms): 1,311 to 3,586 s each on 4 vCPUs (AMD EPYC, Intel Xeon).", "r²SCAN relaxation of the glass in the DFT code, 6 runs (120 atoms): 123 to 498 s each on 16 vCPUs (AMD EPYC, Intel Xeon).", "levels of the glass in the DFT code, once with HSE06 and twice with dielectric-dependent PBE0, 6 runs (120 atoms): 364 to 600 s each on 16 vCPUs (AMD EPYC).", "melt and quench of the insulator on the channel with PET-MAD, 10 runs (309 atoms): 1,534 to 2,349 s each on 16 vCPUs (AMD EPYC).", "r²SCAN relaxation of the stack in the DFT code, 10 runs (399 atoms): 363 to 916 s each on 16 vCPUs (Intel Xeon)."]}